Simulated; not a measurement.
{"formula": "Ca2AuZn2P3", "space_group": "P6_3/mmc", "property": "Bader charges", "method": {"name": "r²SCAN, with Bader's analysis of the density", "program": "our DFT code", "known_error": "In our tests on over 100 crystals, our DFT code's and VASP's mean charges of an element differed by 0.01 e in the median, and by about 0.3 e at most, in perchlorates, where our DFT code's match a calculation with all the electrons."}, "notes": ["Sites are numbered by element in the order of the structure's list, and are given only where an element's atoms differ by 0.05 e or more.", "A Bader charge is not an oxidation state: in a salt it's usually smaller, and in an alloy it also counts how the atoms share the space.", "Our own script averages the atoms' charges, and gives any maximum of the density on a bond between two like atoms of a non-metal or metalloid to those atoms.", "Electrons between the atoms, as in an electride, count as an atom's unless the density has a maximum there.", "The values leave out spin–orbit coupling."], "caution": "The crystal's structure or ground state is in some doubt; see the notes after the results.", "structure": {"cell": {"a": 4.14, "c": 21.458}, "sites": [["Ca", "4e", 0, 0, 0.1556], ["Au", "2c", "1/3", "2/3", 0.25], ["Zn", "4f", "1/3", "2/3", 0.5422], ["P", "2d", "1/3", "2/3", 0.75], ["P", "4f", "1/3", "2/3", 0.0736]], "relaxed_in": "r²SCAN", "starting_structure": "a calculated one, made by putting other elements into a structure from the Materials Project or the Crystallography Open Database and relaxing it with the learned potential PET-OMat"}, "values": {"mean_charges_e": {"Ca": 1.46, "Au": -0.7, "Zn": 0.63, "P": -1.16}, "charges_of_unlike_sites_e": {"P1": -0.77, "P2": -1.36}, "mean_basin_volumes_Å3": {"Ca": 13.5, "Au": 24.1, "Zn": 14.7, "P": 26.3}}, "ground_state": {"method": "r²SCAN", "program": "our DFT code", "energy_above_hull_meV_per_atom": 23, "magnetic_order": "none"}, "notes_on_the_results": {"notes": ["The remaining notes are on the crystal's structure and ground state.", "The ground state's bands, in r²SCAN, touch or overlap only slightly, and that functional can close a real gap."]}, "run_times": {"this_property": ["Our DFT code, r²SCAN single point with Bader charges (16 atoms, 432 k-points): 12 s on 16 vCPUs (AMD EPYC)."]}}